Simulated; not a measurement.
{"formula": "Sr2PtSbN", "space_group": "P4/mmm", "property": "plasma frequency and Fermi velocity", "method": {"name": "r²SCAN+rVV10", "program": "The DFT code and BoltzTraP2 26.3.1", "known_error": "In our tests on 28 metals, its plasma frequencies missed the measured ones by 13% in the median and were mostly too high, most of all in the magnets Fe and FeSn, at 1.7 and 2.6 times the measured."}, "notes": ["BoltzTraP2 interpolated the bands from 165 irreducible k-points. The sums over the Fermi surface are at 300 K, without spin–orbit coupling. The plasma frequency is Drude's, unscreened. All electrons are taken to have one mean free path λ, which isn't calculated. Correlations that make electrons heavier are left out."], "caution": "Some of these results are doubtful; see the notes after them.", "structure": {"cell": {"a": 5.672, "c": 3.762}, "sites": [["Sr", "2e", 0, 0.5, 0.5], ["Pt", "1a", 0, 0, 0], ["Sb", "1c", 0.5, 0.5, 0], ["N", "1b", 0, 0, 0.5]], "relaxed_in": "r²SCAN+rVV10", "starting_structure": "a calculated one from the Alexandria database"}, "values": {"plasma_frequency_eV": 4.8, "rms_fermi_velocity_1e5_m_per_s": 9.02, "resistivity_times_mean_free_path_1e-16_ohm_m2": 19.4, "lowest_plasma_frequency_eV": 1.28, "highest_plasma_frequency_eV": 8.11, "resistivity_times_mean_free_path_along_best_axis_1e-16_ohm_m2": 6.92, "resistivity_times_mean_free_path_along_worst_axis_1e-16_ohm_m2": 205}, "ground_state": {"method": "r²SCAN+rVV10", "program": "dft", "energy_above_hull_meV_per_atom": 92, "magnetic_order": "none"}, "notes_on_the_results": {"notes": ["The plasma frequency is 1.28 eV in the ab plane and 8.11 along c, with a root mean square of 4.80. On their own k-mesh, these sums have 0.26 states per eV and atom at the Fermi level.", "The resistivity times λ is 205 × 10⁻¹⁶ Ω m² in the ab plane and 6.92 along c, with a harmonic mean of 19.4.", "Its free electrons move almost only along one direction. Such a metal often opens a gap by a Peierls distortion, which needs a larger cell or less symmetry than the relaxation allows."]}, "run_times": {"this_property": ["r²SCAN+rVV10 single point with band energies, 2 runs (5 atoms, 350 k-points): 16 s (bands at 70 k-points) and 17 s (bands at 165 k-points) on 4 vCPUs (Intel Xeon).", "r²SCAN+rVV10 single point with band energies (5 atoms, 350 k-points, bands at 320 k-points): 9 s on 16 vCPUs (Intel Xeon).", "BoltzTraP2, band interpolation and Boltzmann transport, 2 runs (5 atoms, 3 bands): 6 s (70 irreducible k-points) and 6 s (165 irreducible k-points) on 4 vCPUs (AMD EPYC).", "Together these used 5.4 vCPU-minutes."]}}